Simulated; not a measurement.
{"formula": "HoSe", "space_group": "Fm-3m", "property": "phonon spectrum", "method": {"name": "harmonic phonons by finite displacements in r²SCAN", "program": "Our DFT code for the forces and phonopy 4.13 for the interpolation, with our own scripts for the force constants and sums", "known_error": "In our tests on crystals that r²SCAN makes metals without moments, the entropy at 298 K was typically 2% from the measured one and at worst 13% too low (13 crystals), the highest optical frequency at Γ, without any longitudinal shift, typically 4% and at worst 14% (14), and the zone's boundary wasn't tested."}, "notes": ["The force constants are from frozen waves at 6 distinct wavevectors, on a superlattice that is at least 11 Å across.", "The electrons are smeared by 0.15 eV, which weakens any anomaly that comes from the Fermi surface.", "The sums over the modes are given whether or not the crystal survives to each temperature, and leave out anharmonicity, thermal expansion and the electrons' part.", "The sums also lack the part of the 4f electrons that are held in the core.", "The k-points can move a metal's low modes far: in our tests a denser mesh raised one by half in one metal, and made a large imaginary one real in another.", "An instability that the Fermi surface causes between the calculated wavevectors could be missed, as could a weak one to a uniform strain.", "The Debye temperature is that of a Debye spectrum with the same mean frequency, and can lie far from the usual one, which rests on the sound waves.", "The dispersion's lines are in the reciprocal axes of the conventional cell, and run from Γ up to the wave that doubles the primitive cell. A point with * is interpolated, which is least sure for the lowest branches, and can make a real mode imaginary.", "Our tests of these vibrations against measurement had no crystal with a partly filled 4f shell in the core.", "The remaining notes are on the crystal's structure and ground state.", "A real form can lie above another if it is made at high pressure or temperature. DFT can also misrank two forms, as r²SCAN puts rutile above anatase, and hcp Co above bcc.", "Ho is calculated as trivalent, with its 4f electrons held in the core, so their moment and levels are left out. Its PAW file is pslibrary's, regenerated with an added f projector that was set by agreement with VASP."], "caution": "The crystal's structure or ground state is in some doubt; see the notes after the results.", "values": {"has_imaginary_modes": false, "highest_frequency_cm-1": 191, "optical_frequencies_at_gamma_cm-1": [188, 188, 188], "frequencies_at_zone_boundary_cm-1": {"X": [49, 56, 56, 187, 187, 191], "L": [54, 96, 96, 171, 171, 185]}, "dispersion_cm-1": {"(ζ, 0, 0)": {"ζ = 0": [0, 0, 0, 188, 188, 188], "ζ = 1/4*": [24, 24, 65, 180, 187, 187], "ζ = 1/2": [43, 43, 86, 178, 186, 186], "ζ = 3/4*": [53, 53, 65, 186, 186, 187], "ζ = 1": [49, 56, 56, 187, 187, 191]}, "(ζ, ζ, 0)": {"ζ = 0": [0, 0, 0, 188, 188, 188], "ζ = 1/4*": [34, 66, 68, 180, 181, 186], "ζ = 1/2": [53, 75, 90, 173, 180, 184], "ζ = 3/4*": [54, 63, 72, 179, 183, 188], "ζ = 1": [49, 56, 56, 187, 187, 191]}, "(ζ, ζ, ζ)": {"ζ = 0": [0, 0, 0, 188, 188, 188], "ζ = 1/8*": [39, 39, 39, 185, 185, 185], "ζ = 1/4*": [63, 71, 71, 179, 179, 181], "ζ = 3/8*": [62, 90, 90, 173, 173, 183], "ζ = 1/2": [54, 96, 96, 171, 171, 185]}}, "density_of_states": {"bin_width_cm-1": 10, "percent_of_modes": [0, 0, 0, 1, 2, 17, 8, 10, 10, 2, 0, 0, 0, 0, 0, 0, 0, 19, 30, 0]}, "mean_frequency_cm-1": 124, "mean_frequency_by_element_cm-1": {"Ho": 85, "Se": 163}, "debye_temperature_of_the_mean_frequency_K": 238, "widest_gap_cm-1": 75, "branch_groups": [{"branches": 3, "range_cm-1": [0, 96], "kinetic_energy_percent": {"Ho": 85, "Se": 15}}, {"branches": 3, "range_cm-1": [171, 191], "kinetic_energy_percent": {"Se": 85, "Ho": 15}}], "zero_point_energy_meV_per_atom": 23.1, "vibrational_free_energy_meV_per_atom": {"50 K": 22, "100 K": 16, "200 K": -11, "298 K": -48, "600 K": -208, "1000 K": -480}, "vibrational_entropy_J_per_K_mol_atoms": {"50 K": 6.9, "100 K": 17.3, "200 K": 32.1, "298 K": 41.5, "600 K": 58.6, "1000 K": 71.3}, "isochoric_heat_capacity_J_per_K_mol_atoms": {"50 K": 11.1, "100 K": 18.8, "200 K": 23.1, "298 K": 24.1, "600 K": 24.7, "1000 K": 24.9}, "isochoric_specific_heat_at_298_K_J_per_g_K": 0.197, "mean_on_site_force_constant_N_per_m": {"Ho": 88, "Se": 133}, "rms_displacement_along_one_axis_at_298_K_Å": {"Ho": 0.099, "Se": 0.085}, "rms_displacement_along_one_axis_at_0_K_Å": {"Ho": 0.038, "Se": 0.04}}, "structure": {"cell": {"a": 5.701}, "sites": [["Ho", "4a", 0, 0, 0], ["Se", "4b", 0.5, 0.5, 0.5]], "relaxed_in": "r²SCAN", "starting_structure": "a measured one from the Crystallography Open Database"}, "ground_state": {"method": "r²SCAN", "program": "our DFT code", "energy_above_hull_meV_per_atom": 7, "magnetic_order_without_4f_moments": "none"}, "notes_on_the_results": {"notes": ["The zone's boundary is listed only where a wave doubles the cell. The softest mode there has 79% of its kinetic energy on Ho and 21% on Se, and moves the atoms mostly along the wavevector. Ho moves furthest.", "The remaining notes are on the crystal's structure and ground state.", "The crystal lies 7 meV per atom above another structure of this formula, one from OQMD in space group P6_3/mmc."]}, "run_times": {"this_property": ["Our DFT code, r²SCAN single point (2 atoms, 6,912 k-points): 19 s on 4 vCPUs (Intel Xeon).", "Our DFT code, r²SCAN single point, 8 runs: from 50 s (2 atoms, 6,912 k-points) to 3.2 min (8 atoms, 1,728 k-points) on 16 vCPUs (Intel Xeon), summing to 13 min.", "phonopy, phonon spectrum and thermal properties from given force constants (2 atoms): 2 s on 4 vCPUs (AMD EPYC).", "phonopy, phonon density of states from given force constants (2 atoms): 2 s on 4 vCPUs (AMD EPYC).", "phonopy, phonon dispersion from given force constants (2 atoms): 1 s on 4 vCPUs (AMD EPYC).", "Together these used 3.5 vCPU-hours."]}}